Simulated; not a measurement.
{"formula": "FeCu2Zn8", "space_group": "C2/m", "property": "Bader charges", "method": {"name": "r²SCAN, with Bader's analysis of the density", "program": "our DFT code", "known_error": "In our tests on over 100 crystals, our DFT code's and VASP's mean charges of an element differed by 0.01 e in the median, and by about 0.3 e at most, in perchlorates, where our DFT code's match a calculation with all the electrons."}, "notes": ["Sites are numbered by element in the order of the structure's list, and are given only where an element's atoms differ by 0.05 e or more.", "A Bader charge is not an oxidation state: in a salt it's usually smaller, and in an alloy it also counts how the atoms share the space.", "Our own script averages the atoms' charges, and gives any maximum of the density on a bond between two like atoms of a non-metal or metalloid to those atoms.", "Electrons between the atoms, as in an electride, count as an atom's unless the density has a maximum there.", "The remaining notes are on the crystal's structure and ground state.", "r²SCAN puts the magnetic metals Cr, Fe and Co too low in energy beside many of their compounds, so one that has been made can seem unstable, most of all where that element is among its competing phases.", "r²SCAN can give a metal moments that are too large, or that the real one lacks, and can choose the wrong order."], "values": {"mean_charges_e": {"Fe": 0.07, "Cu": -0.18, "Zn": 0.04}, "charges_of_unlike_sites_e": {"Zn1": 0.06, "Zn2": 0.02, "Zn3": 0.07, "Zn4": -0.01}, "mean_basin_volumes_Å3": {"Fe": 13.0, "Cu": 13.0, "Zn": 13.1}}, "structure": {"cell": {"a": 13.447, "b": 3.755, "c": 5.917, "beta": 105.62}, "sites": [["Fe", "2a", 0, 0, 0], ["Cu", "4i", 0.2688, 0, 0.3596], ["Zn", "4i", 0.0945, 0, 0.4605], ["Zn", "4i", 0.1819, 0, 0.9099], ["Zn", "4i", 0.3631, 0, 0.8111], ["Zn", "4i", 0.4531, 0, 0.2646]], "relaxed_in": "r²SCAN", "starting_structure": "a calculated one from the Alexandria database"}, "ground_state": {"method": "r²SCAN", "program": "our DFT code", "energy_above_hull_meV_per_atom": 38, "magnetic_order": "antiferromagnetic"}, "run_times": {"this_property": ["Our DFT code, r²SCAN single point with Bader charges (22 atoms, 400 k-points, spin-polarised): 2.9 min on 16 vCPUs (AMD EPYC)."]}}